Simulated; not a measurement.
{"formula": "Cu2CdSnSe4", "space_group": "I-42m", "property": "relaxed structure and ground state", "method": {"name": "r²SCAN", "program": "VASP 6.6.1", "in_general": "The crystal is relaxed with density functional theory in VASP, a plane-wave PAW code, using r²SCAN, a meta-GGA functional, with spin. DFT starts from a learned potential's guess (PET-MAD or PET-OMat) where that lies near the starting structure, and from the starting structure too where the guess goes far. A few collinear magnetic orders are tried wherever a moment survives, and the relaxation keeps the starting symmetry unless such an order lowers it. All this is at 0 K, for perfectly ordered crystals, without zero-point energy, spin–orbit coupling, a Hubbard U or long-range dispersion forces. VASP gives the energies, forces and stresses, and our own optimiser moves the atoms and the cell, with the stress corrected for the finite cutoff."}, "structure": {"cell": {"a": 5.848, "c": 11.473}, "sites": [["Cu", "4d", 0, 0.5, 0.25], ["Cd", "2a", 0, 0, 0], ["Sn", "2b", 0, 0, 0.5], ["Se", "8i", 0.2443, 0.2443, 0.3595]], "relaxed_in": "r²SCAN", "starting_structure": "a measured one from the Crystallography Open Database", "before_relaxation": {"space_group": "I-42m", "cell": {"a": 5.834, "c": 11.404}, "sites": [["Cu", "4d", 0, 0.5, 0.25], ["Cd", "2a", 0, 0, 0], ["Sn", "2b", 0, 0, 0.5], ["Se", "8i", 0.2379, 0.2379, 0.3624]]}}, "values": {"volume_Å3_per_atom": 24.53, "density_g_per_cm3": 5.71, "formation_energy_eV_per_atom": -0.454, "cohesive_energy_eV_per_atom": 3.23, "band_gap_eV": 0.0, "magnetic_order": "none"}, "measured": ["Measured at an unlisted temperature: a = 5.834 Å and c = 11.404 Å (Olekseyuk et al., Journal of Alloys and Compounds 340, 141, 2002; COD 1531985). The relaxed volume is 1.1% larger. In the measured cell, the relaxed fractional coordinates put every atom within 0.07 Å of its measured place."], "notes_on_the_results": {"notes": ["Relaxed Cu₂CdSnSe₄: space group I-42m, 8 atoms in the primitive cell, 24.53 Å³ per atom, 5.71 g/cm³", "Neighbours: Cu has 4 Se at 2.42 Å [CuSe₄ tetrahedron, angles 106 to 117°]. Cd has 4 Se at 2.66 Å [CdSe₄ tetrahedron, angles 105 to 112°]. Sn has 4 Se at 2.59 Å [SnSe₄ tetrahedron, angles 103 to 113°]. Se has 2 Cu at 2.42 Å, 1 Sn at 2.59 Å and 1 Cd at 2.66 Å.", "Formation energy: −0.454 eV per atom, from fcc Cu (space group Fm-3m), hcp Cd (space group P6_3/mmc), grey Sn (space group Fd-3m) and trigonal Se (space group P3_121).", "Magnetism: no moments. No lower state came from starting with parallel spins.", "Band gap (r²SCAN): none, or under 0.05 eV, as the valence and conduction bands touch or nearly do. The density of states at the Fermi level, averaged over about 0.1 eV, is under 0.02 per eV per atom."]}, "run_times": {"this_calculation": ["VASP, r²SCAN single point, 4 runs (8 atoms): from 68 s (147 k-points, light settings) to 3.5 min (245 k-points) on 4 vCPUs, summing to 9.6 min.", "The learned potential PET-OMat, finite-difference Hessian to precondition DFT's relaxation (8 atoms): 7 s on 4 vCPUs (Intel Xeon).", "VASP, r²SCAN relaxation (8 atoms, 5×5×5 k-mesh, 3 steps): 2.0 min on 16 vCPUs (AMD EPYC).", "VASP, r²SCAN single point with band energies (8 atoms, 245 k-points, bands at 271 k-points): 6.3 min on 16 vCPUs (AMD EPYC).", "Together these used 2.9 vCPU-hours."]}}